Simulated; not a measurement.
{"formula": "CaY2P", "space_group": "R-3m", "property": "Bader charges", "method": {"name": "r²SCAN+rVV10, with Bader's analysis of the density", "program": "our DFT code", "known_error": "In our tests on over 100 crystals, our DFT code's and VASP's mean charges of an element differed by 0.01 e in the median, and by about 0.3 e at most, in perchlorates, where our DFT code's match a calculation with all the electrons."}, "notes": ["A Bader charge is not an oxidation state: in a salt it's usually smaller, and in an alloy it also counts how the atoms share the space.", "Our own script averages the atoms' charges, and gives any maximum of the density on a bond between two like atoms of a non-metal or metalloid to those atoms."], "caution": "Some of these results are doubtful; see the notes after them.", "structure": {"cell": {"a": 3.909, "c": 28.638}, "sites": [["Ca", "3a", 0, 0, 0], ["Y", "6c", 0, 0, 0.2214], ["P", "3b", 0, 0, 0.5]], "relaxed_in": "r²SCAN+rVV10", "starting_structure": "a calculated one from the Alexandria database"}, "values": {"mean_charges_e": null}, "ground_state": {"method": "r²SCAN+rVV10", "program": "our DFT code", "energy_above_hull_meV_per_atom": 68, "magnetic_order": "antiferromagnetic"}, "notes_on_the_results": {"notes": ["A run for this analysis departs from the ground state's: the energy differs by over 25 meV per atom. So one of the two isn't converged, or they are in different states. For that reason its figures, which follow, don't count as the crystal's values.", "Bader charges, in e, as each element's mean: Ca +0.91, Y +0.72 and P −2.21.", "The density has maxima away from the nuclei, whose 0.14 electrons per formula unit belong to no atom.", "The atoms' regions have mean volumes, in Å³, of: Ca 25.0, Y 33.6 and P 32.0.", "The remaining notes are on the crystal's structure and ground state.", "Only some starts reach its moments, and DFT often gives such a metal moments that the real one lacks, so this one's may not be real."]}, "run_times": {"this_property": ["Our DFT code, r²SCAN+rVV10 single point with Bader charges, 2 runs (4 atoms, 2,000 k-points, spin-polarised): 41 s to 1.9 min each on 16 vCPUs (Intel Xeon)."]}}